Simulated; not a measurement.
{"title": "On bare MgO(100), BF₃ converts the oxide: one Mg atom leaves with F ligands, and the rest of the reagent stays", "sort": "conversion", "process": "A model of a step in thermal atomic layer etching. Materials and reagents are varied systematically, so this pair needn't be a known or workable etch.", "surface": "bare MgO(100). The reacting atom is one of the top Mg atoms, chosen for its low coordination. It starts with 5 O as neighbours.", "notation": "Each energy is that of its equation's right side less the left, so it's negative where energy is released. What isn't in square brackets is a gas.", "series": [{"series": "On oxides, BF₃ converts the oxide: a metal atom leaves with F ligands, and the rest of the reagent stays", "what_changes": "the surface", "here": "bare MgO(100)"}, {"series": "On the (100) face of a rock-salt oxide, BF₃ converts the oxide: a metal atom leaves with F ligands, and the rest of the reagent stays", "what_changes": "the compound", "here": "MgO"}, {"series": "On bare MgO(100), a reagent converts the oxide: one Mg atom leaves with F ligands, and the rest of the reagent stays", "what_changes": "the reagent", "here": "BF₃"}], "method": {"slab": "The slab was cut from the bulk crystal, with 3 planes, of which the lowest is held. Its back is bare and relaxed. For this record DFT relaxed all but the 32 held atoms of the slab's 96 (Mg₄₈O₄₈), in a periodic cell of 11.87 by 11.87 Å at 90° (1.41 nm²) that is 25 Å high.", "dft": "Plane-wave PAW DFT in our DFT code, with a cutoff of 570 eV (around which the plane waves fade out), the Γ point alone, Gaussian smearing of 0.02 eV and a dipole correction. Each gas is one molecule in a box, at the same cutoff. Structures were converged on r²SCAN+rVV10's own forces, to 0.03 eV/Å unless a doubt says otherwise, by our optimiser, in which a learned potential only chooses the next point. Each energy is then a single point with a search for lower electronic states, magnetic ones included. The values in HSE06-D3(BJ), rev-vdW-DF2, RPBE and ωB97M-V are such single points on r²SCAN+rVV10's structures, and not those methods' own minima or saddles. RPBE has no dispersion term, so can put a state that dispersion binds, as it does a large adsorbed molecule, far too high.", "search": "Each changed surface was searched with the potential PET-MAD-S 1.6, learned from r²SCAN without spin, with D3(BJ) added, in 432 relaxations from random starts, short hot dynamics, ligands placed anew and hops of anions. Only forms in which every ligand is whole and bonded to some metal atom or the new centre, and no other metal atom has moved by over 1.6 Å, were counted. Those counts include a deeper search, from new starts and with more moves of anions, for the surface with 1 B in place of its Mg atom, and 1 F adsorbed. Molecules' shapes and spins were searched with the learned potential OrbMol-v2. DFT relaxed the lowest one or few of each, and its own lowest is given. A lower form may exist."}, "known_errors": ["This sort of step hasn't been checked against measurements on surfaces.", "A search with twice the effort and another seed led DFT to a form of one of the changed surfaces over 0.1 eV lower in 11 of 46 repeated cases (by up to 1.33 eV). Those repeats were made without any deeper search. On halides, slabs with 1.5 to 2.1 times the atoms changed 12 cases' energies by 0.076 eV on average (2.1% of their mean size), and by at most 0.22. VASP, on the same structures and where it found the same total moments, changed 26 cases' energies by 0.035 eV on average (1.3% of their mean size), and by at most 0.18. A finer k-mesh changed 24 cases' energies by 0.007 eV on average (0.2% of their mean size), and by at most 0.08.", "With two or more ligands on the atom, one search alone can miss a far lower form. ", "Molecules and crystals passed our check of the changes between like cases, against measured or tabulated enthalpies, which include the vibrations that these energies lack. r²SCAN+rVV10's mean errors, with their shares of the enthalpies' mean size, were 0.17 eV (5%) for 19 sublimations of halides, 0.10 eV (9%) for 13 gaseous dimers and adducts, 0.31 eV (33%) for 9 gas reactions that each exchange two to four F for Cl (half of it from InF₃ alone) and 0.33 eV (35%) for 4 reactions that form gaseous acetylacetonates. In the first two groups its values mostly lie above the enthalpies. On r²SCAN+rVV10's structures the four shares were 4, 8, 50 and 52% in HSE06-D3(BJ); 11, 10, 39 and 46% in rev-vdW-DF2; 43, 42, 41 and 53% in RPBE; 4, 5, 35 and 24% in ωB97M-V.", "Energies are electronic ones, extrapolated to no smearing, with no zero-point, thermal or entropy terms and no spin–orbit coupling. They hold for this slab and coverage, and the slab's size wasn't varied for this case.", "These are differences between minima. No barrier was calculated, nor any decomposition of the ligands, and each gas is the one written molecule, though some would condense or form larger ones.", "A conversion counts from the free reagent and the bare surface, so it includes the binding of all that stays. The merely adsorbed reagent may lie far lower, so a negative value doesn't show that the oxide is etched."], "values": [{"quantity": "energy of the conversion", "definition": "[the starting surface] + BF₃ → [the surface with 1 B in place of its Mg atom, and 1 F adsorbed] + MgF₂", "eV": {"r²SCAN+rVV10": 3.16, "HSE06-D3(BJ)": 3.32, "rev-vdW-DF2": 2.83, "RPBE": 2.67, "ωB97M-V": 3.07}, "agreement": "The 4 methods with dispersion agree on the sign, and span 0.49 eV, or 16% of r²SCAN+rVV10's value. RPBE, without dispersion, has the same sign as r²SCAN+rVV10."}], "states": {"about": "All of these are r²SCAN+rVV10's, unless a key names another method. An atom's number is its place in the cell, and a bonded neighbour is any atom within about 1.3 times the sum of the covalent radii. A slab's gap and edges are those of the whole thin slab at its k-points, surface states and underside included, so they aren't the material's own. Where a molecule has no bound empty level, its LUMO is a state of its box. The dipole is the whole cell's, and is positive where its positive end is on top. Numbers differ from state to state. Positions are those of the reacting atom, its ligands and their bonded neighbours, or of the atoms around a vacancy, with the vacuum along +z.", "each": [{"state": "the starting surface", "formula": "Mg₄₈O₄₈", "bonded_neighbours_Å": {"Mg74": "O58 2.08, O90 2.10, O89 2.10, O85 2.10, O86 2.10"}, "bonds_that_tie_it_to_the_surface_Å": {"Mg74": [2.08, 2.1, 2.1, 2.1, 2.1]}, "bader_charges_e": {"Mg74": 1.74}, "gap_eV": {"r²SCAN+rVV10": 4.09, "HSE06-D3(BJ)": 4.89}, "band_edges_from_the_vacuum_eV": {"r²SCAN+rVV10": {"highest_filled": -5.45, "lowest_empty": -1.36}, "HSE06-D3(BJ)": {"highest_filled": -6.1, "lowest_empty": -1.22}}, "dipole_e_Å": 0.0, "positions_Å": "O58 5.91 2.96 8.12; Mg74 5.91 2.96 10.20; O85 4.43 1.48 10.24; O86 4.43 4.44 10.24; O89 7.40 1.48 10.24; O90 7.40 4.44 10.24"}, {"state": "BF₃", "formula": "BF₃", "bonded_neighbours_Å": {"B1": "F3 1.31, F2 1.31, F4 1.31"}, "bader_charges_e": {"B1": 2.51, "F4": -0.84}}, {"state": "the surface with 1 B in place of its Mg atom, and 1 F adsorbed", "formula": "Mg₄₇BO₄₈F", "other_starts_relaxed_by_dft_lie_higher_by_eV": [0.24, 0.27, 0.34], "bonded_neighbours_Å": {"B96": "F97 1.34, O88 1.39, O84 1.39, Mg73 2.36"}, "bonds_that_tie_it_to_the_surface_Å": {"B96": [1.39, 1.39]}, "ligands'_bonds_to_metal_atoms_Å": ["F: F97–B96 1.34"], "bader_charges_e": {"B96": 2.44, "F97": -0.87}, "gap_eV": {"r²SCAN+rVV10": 3.57, "HSE06-D3(BJ)": 4.43}, "band_edges_from_the_vacuum_eV": {"r²SCAN+rVV10": {"highest_filled": -5.12, "lowest_empty": -1.55}, "HSE06-D3(BJ)": {"highest_filled": -5.84, "lowest_empty": -1.41}}, "dipole_e_Å": -0.14, "positions_Å": "Mg73 5.91 -0.26 10.12; O84 4.71 1.48 10.35; O88 7.12 1.48 10.35; B96 5.91 2.00 10.81; F97 5.91 2.76 11.91"}, {"state": "MgF₂", "formula": "MgF₂", "bonded_neighbours_Å": {"Mg1": "F3 1.74, F2 1.74"}, "bader_charges_e": {"Mg1": 1.78, "F2": -0.89, "F3": -0.89}, "homo_lumo_gap_eV": {"r²SCAN+rVV10": 6.81, "HSE06-D3(BJ)": 7.77}, "positions_Å": "Mg1 8.01 8.00 8.00; F2 9.69 8.26 8.36; F3 6.32 7.74 7.64"}]}, "run_times": ["r²SCAN+rVV10 relaxation in our DFT code, with the learned potential PET-MAD choosing the steps, 5 runs (96 to 97 atoms): 31 to 542 s each on 16 vCPUs (AMD EPYC, Intel Xeon).", "r²SCAN+rVV10 single point in our DFT code, with a search for lower electronic states, 5 runs (96 to 97 atoms): 44 to 150 s each on 16 vCPUs (AMD EPYC, Intel Xeon).", "search for low forms with the learned potential PET-MAD and D3(BJ), 4 runs (97 atoms): 1,069 to 2,161 s each on 16 vCPUs (AMD EPYC).", "search for low forms with the learned potential PET-MAD and D3(BJ) (96 atoms): 1,757 s on 32 vCPUs (AMD EPYC).", "rev-vdW-DF2 single point in our DFT code, with a search for lower electronic states, 2 runs (96 to 97 atoms): 24 to 63 s each on 16 vCPUs (AMD EPYC).", "RPBE single point in our DFT code, with a search for lower electronic states, 2 runs (96 to 97 atoms): 19 to 43 s each on 16 vCPUs (AMD EPYC, Intel Xeon).", "HSE06-D3(BJ) single point in our DFT code, with a search for lower electronic states (96 atoms): 13 s on one H100.", "ωB97M-V single point in our DFT code, with a search for lower electronic states (96 atoms): 21 s on one H200.", "search for a molecule's low forms with the learned potential OrbMol-v2, 2 runs (3 to 4 atoms): 14 to 19 s each on 8 vCPUs (AMD EPYC).", "r²SCAN+rVV10 relaxation of a molecule in our DFT code, with the learned potential OrbMol-v2 choosing the steps, 2 runs (3 to 4 atoms): 15 to 17 s each on 16 vCPUs (AMD EPYC).", "r²SCAN+rVV10 single point of a molecule in our DFT code, with a search for lower electronic states, 2 runs (3 to 4 atoms): 28 to 31 s each on 8 vCPUs (AMD EPYC).", "rev-vdW-DF2 single point of a molecule in our DFT code, with a search for lower electronic states, 2 runs (3 to 4 atoms): 17 to 20 s each on 8 vCPUs (AMD EPYC).", "RPBE single point of a molecule in our DFT code, with a search for lower electronic states, 2 runs (3 to 4 atoms): 10 to 12 s each on 8 vCPUs (AMD EPYC).", "HSE06-D3(BJ) single point of a molecule in our DFT code, with a search for lower electronic states, 2 runs (3 to 4 atoms): 21 to 23 s each on 8 vCPUs (AMD EPYC).", "ωB97M-V single point of a molecule in our DFT code, with a search for lower electronic states, 2 runs (3 to 4 atoms): 62 to 79 s each on 8 vCPUs (AMD EPYC).", "HSE06-D3(BJ) single point in our DFT code, with a search for lower electronic states (97 atoms): 490 s on 16 vCPUs (Intel Xeon).", "ωB97M-V single point in our DFT code, with a search for lower electronic states (97 atoms): 1,094 s on 16 vCPUs (Intel Xeon)."]}